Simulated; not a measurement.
{"material": "amorphous Be₀.₈Si₀.₂O₁.₂ on Si", "family": "amorphous insulators on silicon, germanium and other cubic channels", "design": {"channel": "Si", "host": "Be", "guest": "Si", "share": 0.2, "nitrogen": 0}, "what": "one periodic stack of amorphous Be₀.₈Si₀.₂O₁.₂ and Si(001), with two interfaces", "formula": "Be56O100Si102", "method": "A stack is periodic, with two abrupt interfaces on Si(001), and has no native oxide, interlayer, hydrogen or fixed charge. The insulator has just enough extra anions to take the electrons of the faces' cut bonds. The insulator was melted and quenched between the faces by the learned potential PET-MAD, with every mass set to 25 u, under restraints that keep the channel whole, its back bonds free of anions, the anions apart and the film unpolarised. Then r²SCAN relaxed it for up to about eight steps at one k-point, with the channel's inner planes held, and lined up the two sides by the potentials at their atoms. The insulator's edges are medians over 6 cells of the glass alone, which PET-MAD quenched and r²SCAN relaxed. They are from PBE0 with 1/ε∞ of exact exchange, in one snapshot of PET-MAD's zero-point and 300 K vibrations. The channel's edges are HSE06's at r²SCAN's lattice, with the valence edge raised as spin–orbit coupling raises r²SCAN's. The code is our DFT code, but for the channel's lattice and spin–orbit shift and the glass's ε∞, which are VASP's.", "check_against_measurements": {"summary": "This method failed its check, against internal photoemission from one group on 12 channels and photoemission from seven groups on silicon. Between channels, a change in the insulator's conduction edge over the channel's valence edge was 0.68 eV off (root mean square), where 0.5 was allowed and predicting no change gives 0.70. A change of insulator was 0.69 eV off for electrons, against 0.64, and 0.87 for holes, against 0.92. Without silica, both were about twice as far off as predicting no change. Against internal photoemission, the conduction edges of insulators other than silica lay 0.5 eV too low on silicon, on average, and 0.5 eV too high on germanium. Barriers for holes were 0.7 eV too high on average, and Al₂O₃'s and HfO₂'s on silicon 0.9 to 2.3 eV too high. Nine of the alloy channels weren't compared, SiGe among them. The channel's gap, which the barrier for electrons subtracts, is unchecked, as are the density, the permittivity and the bonds.", "properties": {}}, "caveats": ["The potential feels no long-range field, and it sets where the ions near the interface end up, and so the interface's dipole. Melting eight pairs again in r²SCAN moved their mean barriers by up to 0.7 eV, and the standard errors leave that out.", "A stack has a gap if r²SCAN gives it over 0.3 eV at its one k-point. The others are averaged in, and the mean is unsound if they are the majority.", "By our own rule, a cell is partly crystallised if its cations' strongest Bragg peak is over half a perfect crystal's. Glassy ones have 0.15 to 0.4 of it, and some lie between.", "The hybrid's gaps of these glasses can miss those of real films by about 2 eV either way. Silica's is 9.9 eV against a measured 8.9 (Afanas'ev and Stesmans, 2000)."], "this_stack": {"electron_barrier_ev": 2.15, "hole_barrier_ev": 5.088, "r2scan_gap_at_one_k_point_ev": 1.119}, "mean_of_all_stacks": {"electron_barrier_ev": 2.344, "hole_barrier_ev": 4.894, "percent_with_a_gap": 80.0}, "partly_crystallised": false, "strongest_bragg_peak_of_the_cations": 0.132, "mean_atom_of_the_channel_faces": {"bonds_to_insulator_anions": 2.0, "bonds_to_insulator_cations": 0.062, "bonds_along_the_face": 0.0, "share_with_under_four_bonds": 0.0}, "largest_force_left_ev_angstrom": 0.05, "quench_ps": 14.4, "structure_from_learned_potential": {"lattice_angstrom": [[10.88, 0.0, 0.0], [0.0, 10.88, 0.0], [0.0, 0.0, 31.737]], "sites_fractional": [["Si", 0.9561, 0.9766, 0.4312], ["Si", 0.2775, 0.2535, 0.4347], ["Si", 0.9888, 0.4827, 0.4282], ["Si", 0.2751, 0.7759, 0.4263], ["Si", 0.4948, 0.9696, 0.428], ["Si", 0.7785, 0.2797, 0.4315], ["Si", 0.4693, 0.4738, 0.4269], ["Si", 0.7633, 0.7565, 0.4242], ["Si", 0.1326, 0.3657, 0.3897], ["Si", 0.3855, 0.1227, 0.3882], ["Si", 0.1202, 0.8825, 0.3889], ["Si", 0.369, 0.6217, 0.3851], ["Si", 0.6267, 0.3758, 0.388], ["Si", 0.8688, 0.1263, 0.3872], ["Si", 0.6288, 0.8696, 0.3822], ["Si", 0.8813, 0.6207, 0.3839], ["Si", 0.0026, 0.247, 0.3448], ["Si", 0.2499, 0.0036, 0.3449], ["Si", 0.0047, 0.7522, 0.3434], ["Si", 0.2448, 0.4956, 0.3433], ["Si", 0.5037, 0.2495, 0.344], ["Si", 0.7486, 0.0032, 0.3421], ["Si", 0.4985, 0.7451, 0.3422], ["Si", 0.7485, 0.5006, 0.343], ["Si", 0.125, 0.125, 0.3], ["Si", 0.375, 0.375, 0.3], ["Si", 0.125, 0.625, 0.3], ["Si", 0.375, 0.875, 0.3], ["Si", 0.625, 0.125, 0.3], ["Si", 0.875, 0.375, 0.3], ["Si", 0.625, 0.625, 0.3], ["Si", 0.875, 0.875, 0.3], ["Si", 0.0, 0.0, 0.2571], ["Si", 0.25, 0.25, 0.2571], ["Si", 0.0, 0.5, 0.2571], ["Si", 0.25, 0.75, 0.2571], ["Si", 0.5, 0.0, 0.2571], ["Si", 0.75, 0.25, 0.2571], ["Si", 0.5, 0.5, 0.2571], ["Si", 0.75, 0.75, 0.2571], ["Si", 0.125, 0.375, 0.2143], ["Si", 0.375, 0.125, 0.2143], ["Si", 0.125, 0.875, 0.2143], ["Si", 0.375, 0.625, 0.2143], ["Si", 0.625, 0.375, 0.2143], ["Si", 0.875, 0.125, 0.2143], ["Si", 0.625, 0.875, 0.2143], ["Si", 0.875, 0.625, 0.2143], ["Si", 0.0, 0.25, 0.1714], ["Si", 0.25, 0.0, 0.1714], ["Si", 0.0, 0.75, 0.1714], ["Si", 0.25, 0.5, 0.1714], ["Si", 0.5, 0.25, 0.1714], ["Si", 0.75, 0.0, 0.1714], ["Si", 0.5, 0.75, 0.1714], ["Si", 0.75, 0.5, 0.1714], ["Si", 0.125, 0.125, 0.1286], ["Si", 0.375, 0.375, 0.1286], ["Si", 0.125, 0.625, 0.1286], ["Si", 0.375, 0.875, 0.1286], ["Si", 0.625, 0.125, 0.1286], ["Si", 0.875, 0.375, 0.1286], ["Si", 0.625, 0.625, 0.1286], ["Si", 0.875, 0.875, 0.1286], ["Si", 0.9979, 0.006, 0.0861], ["Si", 0.2517, 0.2485, 0.0822], ["Si", 0.0025, 0.4961, 0.0863], ["Si", 0.2541, 0.748, 0.0889], ["Si", 0.496, 0.0037, 0.084], ["Si", 0.7476, 0.2535, 0.0859], ["Si", 0.5027, 0.4966, 0.0847], ["Si", 0.7466, 0.7517, 0.0862], ["Si", 0.126, 0.3757, 0.0401], ["Si", 0.378, 0.1293, 0.0355], ["Si", 0.1373, 0.8834, 0.0495], ["Si", 0.3707, 0.621, 0.0455], ["Si", 0.6305, 0.3784, 0.0399], ["Si", 0.8723, 0.1304, 0.0433], ["Si", 0.623, 0.8755, 0.0429], ["Si", 0.8708, 0.6213, 0.0468], ["Si", 0.9786, 0.2713, 0.9999], ["Si", 0.2729, 0.9671, 0.9984], ["Si", 0.0193, 0.7407, 0.0161], ["Si", 0.2222, 0.5335, 0.9997], ["Si", 0.5306, 0.2382, 0.9941], ["Si", 0.728, 0.0224, 0.0018], ["Si", 0.485, 0.7521, 0.0042], ["Si", 0.7784, 0.4879, 0.9971], ["Be", 0.3242, 0.6902, 0.5834], ["Be", 0.1331, 0.966, 0.9109], ["Be", 0.3266, 0.4687, 0.8519], ["O", 0.1641, 0.9438, 0.8651], ["O", 0.501, 0.9843, 0.8248], ["O", 0.943, 0.9725, 0.8249], ["O", 0.7274, 0.2366, 0.4769], ["Be", 0.5649, 0.53, 0.8524], ["Be", 0.6008, 0.6201, 0.488], ["O", 0.6184, 0.8854, 0.6407], ["Si", 0.6498, 0.013, 0.8331], ["O", 0.9698, 0.9247, 0.5516], ["O", 0.7434, 0.5463, 0.9514], ["Be", 0.6749, 0.9719, 0.6748], ["Be", 0.5728, 0.8598, 0.8956], ["O", 0.9226, 0.8473, 0.7494], ["Be", 0.8498, 0.1389, 0.6581], ["O", 0.6113, 0.6344, 0.5354], ["O", 0.7824, 0.9675, 0.9576], ["O", 0.7219, 0.9498, 0.7937], ["O", 0.5852, 0.5028, 0.8994], ["Be", 0.9701, 0.259, 0.8469], ["O", 0.8436, 0.7563, 0.6675], ["O", 0.7033, 0.744, 0.592], ["O", 0.4303, 0.9019, 0.896], ["O", 0.9219, 0.5261, 0.6448], ["Be", 0.4091, 0.0161, 0.8629], ["O", 0.462, 0.7331, 0.6005], ["O", 0.2477, 0.5254, 0.9487], ["Be", 0.633, 0.8709, 0.5923], ["O", 0.0793, 0.7165, 0.6693], ["O", 0.315, 0.7882, 0.5494], ["O", 0.9094, 0.1886, 0.8843], ["O", 0.8306, 0.308, 0.8263], ["O", 0.0174, 0.3963, 0.8467], ["Be", 0.4375, 0.8311, 0.5634], ["O", 0.9518, 0.0921, 0.6879], ["O", 0.2218, 0.534, 0.6848], ["Be", 0.9597, 0.998, 0.5943], ["O", 0.8584, 0.7087, 0.5296], ["O", 0.5614, 0.0016, 0.4731], ["Be", 0.5166, 0.5231, 0.7315], ["O", 0.0286, 0.2002, 0.9596], ["Be", 0.5172, 0.4271, 0.5633], ["O", 0.6778, 0.1565, 0.8368], ["O", 0.681, 0.6889, 0.4585], ["Si", 0.3785, 0.7478, 0.7297], ["Be", 0.0449, 0.982, 0.5117], ["Si", 0.9709, 0.7713, 0.5523], ["O", 0.6341, 0.6067, 0.8174], ["Si", 0.8991, 0.8899, 0.9404], ["O", 0.2174, 0.5544, 0.8665], ["O", 0.8692, 0.0935, 0.6074], ["Be", 0.7389, 0.2349, 0.7999], ["Si", 0.0837, 0.0055, 0.8277], ["O", 0.6308, 0.1255, 0.5409], ["Be", 0.3344, 0.8626, 0.9343], ["Be", 0.858, 0.8742, 0.8051], ["O", 0.8627, 0.8599, 0.4408], ["Si", 0.0793, 0.0495, 0.6689], ["O", 0.7952, 0.2933, 0.5586], ["O", 0.6305, 0.468, 0.7489], ["Be", 0.9692, 0.1371, 0.9223], ["O", 0.5716, 0.0541, 0.7371], ["O", 0.9963, 0.9905, 0.9222], ["O", 0.2309, 0.9644, 0.9474], ["Si", 0.2527, 0.219, 0.8312], ["Be", 0.7357, 0.6929, 0.5471], ["O", 0.8834, 0.3826, 0.4423], ["Si", 0.8464, 0.4179, 0.6659], ["O", 0.6132, 0.6608, 0.6607], ["O", 0.0299, 0.5891, 0.7377], ["Si", 0.8211, 0.7802, 0.7184], ["O", 0.7153, 0.2414, 0.7522], ["O", 0.5022, 0.3058, 0.9505], ["Be", 0.0636, 0.8125, 0.634], ["O", 0.3103, 0.3027, 0.7005], ["Be", 0.449, 0.4088, 0.5017], ["O", 0.1743, 0.1499, 0.6532], ["O", 0.4688, 0.4868, 0.6852], ["O", 0.4199, 0.8724, 0.7569], ["Be", 0.7059, 0.567, 0.7743], ["Be", 0.8483, 0.2315, 0.597], ["O", 0.2298, 0.7259, 0.4719], ["O", 0.8814, 0.3812, 0.9877], ["Be", 0.0436, 0.9167, 0.7447], ["O", 0.1384, 0.965, 0.7808], ["O", 0.383, 0.3614, 0.4527], ["Si", 0.1924, 0.6183, 0.9122], ["O", 0.4096, 0.7783, 0.6824], ["O", 0.2851, 0.7397, 0.9102], ["O", 0.0496, 0.549, 0.4677], ["O", 0.3841, 0.8728, 0.4398], ["Be", 0.3106, 0.2234, 0.7401], ["O", 0.8564, 0.4217, 0.7178], ["O", 0.2325, 0.7231, 0.7362], ["O", 0.2522, 0.3469, 0.8582], ["O", 0.3826, 0.8581, 0.9838], ["Be", 0.2481, 0.2632, 0.6581], ["O", 0.3906, 0.073, 0.5266], ["Be", 0.2161, 0.0054, 0.742], ["Be", 0.1393, 0.4345, 0.8584], ["Be", 0.6658, 0.151, 0.7194], ["O", 0.5501, 0.5072, 0.6025], ["Si", 0.5289, 0.0339, 0.5221], ["Be", 0.9461, 0.6625, 0.6453], ["O", 0.8428, 0.5292, 0.7949], ["O", 0.5033, 0.5258, 0.4741], ["O", 0.1063, 0.1602, 0.8318], ["O", 0.86, 0.7824, 0.9088], ["O", 0.4544, 0.6355, 0.7537], ["O", 0.6251, 0.1218, 0.9864], ["Be", 0.5871, 0.3635, 0.9179], ["Be", 0.7316, 0.3753, 0.7375], ["O", 0.5328, 0.6689, 0.9672], ["O", 0.2878, 0.2591, 0.7848], ["O", 0.7174, 0.3295, 0.9036], ["O", 0.0928, 0.7315, 0.5271], ["Be", 0.9187, 0.6503, 0.8985], ["O", 0.8345, 0.5499, 0.8737], ["Be", 0.447, 0.8656, 0.8042], ["O", 0.6782, 0.9396, 0.8761], ["O", 0.9867, 0.7368, 0.602], ["Be", 0.6137, 0.6258, 0.9301], ["O", 0.3361, 0.1267, 0.8576], ["O", 0.2711, 0.3821, 0.6279], ["O", 0.963, 0.8257, 0.9797], ["Be", 0.4418, 0.0108, 0.7397], ["O", 0.8137, 0.7641, 0.832], ["O", 0.7139, 0.1063, 0.6766], ["Be", 0.7807, 0.2434, 0.8714], ["Be", 0.8879, 0.4441, 0.8324], ["O", 0.7103, 0.8822, 0.7143], ["Be", 0.7164, 0.7512, 0.642], ["Be", 0.7505, 0.7987, 0.8753], ["Be", 0.114, 0.6539, 0.4867], ["O", 0.8711, 0.2872, 0.6431], ["O", 0.3835, 0.432, 0.5463], ["Si", 0.136, 0.6385, 0.709], ["O", 0.2489, 0.5815, 0.5971], ["O", 0.3269, 0.0818, 0.7343], ["Si", 0.6913, 0.2556, 0.5261], ["O", 0.9808, 0.0401, 0.4755], ["O", 0.5788, 0.357, 0.5269], ["Be", 0.8989, 0.5448, 0.7476], ["O", 0.1824, 0.9581, 0.5105], ["O", 0.7781, 0.6548, 0.7393], ["Be", 0.4773, 0.6303, 0.8059], ["O", 0.1309, 0.9568, 0.7069], ["O", 0.4399, 0.5106, 0.8315], ["O", 0.0495, 0.6417, 0.9144], ["Be", 0.3318, 0.4314, 0.6841], ["O", 0.1208, 0.644, 0.999], ["Be", 0.5092, 0.7687, 0.6496], ["Be", 0.3702, 0.7779, 0.8727], ["Be", 0.2147, 0.8183, 0.516], ["Be", 0.7859, 0.6264, 0.8307], ["Be", 0.746, 0.4734, 0.9051], ["Be", 0.572, 0.6466, 0.5818], ["Be", 0.2125, 0.5135, 0.6369], ["Be", 0.6648, 0.9574, 0.7508], ["O", 0.4163, 0.7516, 0.8288], ["Si", 0.5827, 0.5166, 0.6527], ["O", 0.2314, 0.1784, 0.4743], ["O", 0.6944, 0.4269, 0.6619], ["O", 0.5506, 0.9118, 0.5542], ["O", 0.0583, 0.9514, 0.6288], ["Be", 0.3015, 0.451, 0.584], ["O", 0.63, 0.7361, 0.8979], ["Be", 0.2675, 0.0701, 0.5033]]}, "structure_after_r2scan": {"lattice_angstrom": [[10.88, 0.0, 0.0], [0.0, 10.88, 0.0], [0.0, 0.0, 31.737]], "sites_fractional": [["Si", 0.956, 0.9763, 0.4301], ["Si", 0.2775, 0.2524, 0.4331], ["Si", 0.9891, 0.4815, 0.4273], ["Si", 0.2741, 0.7761, 0.4251], ["Si", 0.4937, 0.9689, 0.4267], ["Si", 0.7773, 0.2807, 0.4303], ["Si", 0.4689, 0.4743, 0.4253], ["Si", 0.7636, 0.7563, 0.4237], ["Si", 0.1323, 0.3645, 0.3894], ["Si", 0.3858, 0.1223, 0.3875], ["Si", 0.1195, 0.8826, 0.3885], ["Si", 0.3675, 0.6219, 0.3843], ["Si", 0.6265, 0.3764, 0.3873], ["Si", 0.8676, 0.1263, 0.387], ["Si", 0.6292, 0.8691, 0.382], ["Si", 0.8815, 0.6202, 0.3841], ["Si", 0.0016, 0.2468, 0.3443], ["Si", 0.2498, 0.0027, 0.3443], ["Si", 0.0038, 0.7518, 0.3431], ["Si", 0.2439, 0.4943, 0.3428], ["Si", 0.5036, 0.2496, 0.3433], ["Si", 0.7484, 0.0029, 0.3418], ["Si", 0.4986, 0.7454, 0.3418], ["Si", 0.7494, 0.5012, 0.3425], ["Si", 0.125, 0.125, 0.3], ["Si", 0.375, 0.375, 0.3], ["Si", 0.125, 0.625, 0.3], ["Si", 0.375, 0.875, 0.3], ["Si", 0.625, 0.125, 0.3], ["Si", 0.875, 0.375, 0.3], ["Si", 0.625, 0.625, 0.3], ["Si", 0.875, 0.875, 0.3], ["Si", 0.0, 0.0, 0.2571], ["Si", 0.25, 0.25, 0.2571], ["Si", 0.0, 0.5, 0.2571], ["Si", 0.25, 0.75, 0.2571], ["Si", 0.5, 0.0, 0.2571], ["Si", 0.75, 0.25, 0.2571], ["Si", 0.5, 0.5, 0.2571], ["Si", 0.75, 0.75, 0.2571], ["Si", 0.125, 0.375, 0.2143], ["Si", 0.375, 0.125, 0.2143], ["Si", 0.125, 0.875, 0.2143], ["Si", 0.375, 0.625, 0.2143], ["Si", 0.625, 0.375, 0.2143], ["Si", 0.875, 0.125, 0.2143], ["Si", 0.625, 0.875, 0.2143], ["Si", 0.875, 0.625, 0.2143], ["Si", 0.0, 0.25, 0.1714], ["Si", 0.25, 0.0, 0.1714], ["Si", 0.0, 0.75, 0.1714], ["Si", 0.25, 0.5, 0.1714], ["Si", 0.5, 0.25, 0.1714], ["Si", 0.75, 0.0, 0.1714], ["Si", 0.5, 0.75, 0.1714], ["Si", 0.75, 0.5, 0.1714], ["Si", 0.125, 0.125, 0.1286], ["Si", 0.375, 0.375, 0.1286], ["Si", 0.125, 0.625, 0.1286], ["Si", 0.375, 0.875, 0.1286], ["Si", 0.625, 0.125, 0.1286], ["Si", 0.875, 0.375, 0.1286], ["Si", 0.625, 0.625, 0.1286], ["Si", 0.875, 0.875, 0.1286], ["Si", 0.9976, 0.0064, 0.0861], ["Si", 0.2513, 0.2487, 0.0824], ["Si", 0.002, 0.4968, 0.0862], ["Si", 0.2541, 0.7478, 0.0888], ["Si", 0.4954, 0.0035, 0.084], ["Si", 0.7482, 0.2529, 0.0854], ["Si", 0.5029, 0.4965, 0.0847], ["Si", 0.7468, 0.7517, 0.0863], ["Si", 0.1256, 0.376, 0.0399], ["Si", 0.3767, 0.1292, 0.035], ["Si", 0.136, 0.8831, 0.0493], ["Si", 0.371, 0.6204, 0.0451], ["Si", 0.6301, 0.3789, 0.0393], ["Si", 0.8728, 0.1294, 0.0421], ["Si", 0.6223, 0.8752, 0.0429], ["Si", 0.8705, 0.622, 0.0463], ["Si", 0.9782, 0.273, 0.9994], ["Si", 0.2714, 0.9661, 0.9985], ["Si", 0.0202, 0.7397, 0.0158], ["Si", 0.2213, 0.5343, 1.0], ["Si", 0.5307, 0.2377, 0.994], ["Si", 0.7254, 0.0221, 0.0019], ["Si", 0.4845, 0.7528, 0.0044], ["Si", 0.7793, 0.4877, 0.9971], ["Be", 0.322, 0.6894, 0.5823], ["Be", 0.1281, 0.9645, 0.9115], ["Be", 0.3303, 0.4649, 0.8514], ["O", 0.1545, 0.943, 0.865], ["O", 0.5004, 0.9834, 0.8246], ["O", 0.9371, 0.9771, 0.8222], ["O", 0.7247, 0.2383, 0.476], ["Be", 0.5672, 0.528, 0.8522], ["Be", 0.599, 0.6209, 0.487], ["O", 0.6173, 0.8845, 0.6396], ["Si", 0.649, 0.0126, 0.8326], ["O", 0.9684, 0.9238, 0.551], ["O", 0.7438, 0.5483, 0.9511], ["Be", 0.6715, 0.9696, 0.674], ["Be", 0.5762, 0.8618, 0.8972], ["O", 0.9194, 0.8465, 0.748], ["Be", 0.8472, 0.1373, 0.6575], ["O", 0.6074, 0.6333, 0.5349], ["O", 0.7767, 0.961, 0.9576], ["O", 0.7175, 0.947, 0.7928], ["O", 0.5856, 0.5041, 0.8991], ["Be", 0.973, 0.2583, 0.8465], ["O", 0.8419, 0.7551, 0.6664], ["O", 0.7019, 0.7437, 0.591], ["O", 0.4321, 0.9019, 0.8963], ["O", 0.9195, 0.5248, 0.6439], ["Be", 0.4099, 0.015, 0.8632], ["O", 0.4599, 0.7333, 0.5998], ["O", 0.2491, 0.5226, 0.9487], ["Be", 0.6324, 0.8714, 0.591], ["O", 0.0802, 0.7149, 0.668], ["O", 0.3135, 0.7872, 0.5483], ["O", 0.9102, 0.1886, 0.8834], ["O", 0.8316, 0.3084, 0.8251], ["O", 0.0203, 0.3957, 0.846], ["Be", 0.4357, 0.8309, 0.5621], ["O", 0.9488, 0.0905, 0.6874], ["O", 0.2233, 0.5316, 0.6833], ["Be", 0.9571, 0.9954, 0.5936], ["O", 0.8556, 0.7085, 0.5288], ["O", 0.5601, 0.0006, 0.4721], ["Be", 0.5214, 0.5234, 0.7317], ["O", 0.0294, 0.2064, 0.958], ["Be", 0.5116, 0.4269, 0.562], ["O", 0.6771, 0.156, 0.8354], ["O", 0.6814, 0.6925, 0.4592], ["Si", 0.3803, 0.7469, 0.7297], ["Be", 0.0436, 0.982, 0.5107], ["Si", 0.969, 0.7703, 0.5511], ["O", 0.6367, 0.6043, 0.8169], ["Si", 0.8967, 0.8892, 0.9409], ["O", 0.2234, 0.5502, 0.8669], ["O", 0.8674, 0.0917, 0.6069], ["Be", 0.74, 0.2333, 0.7995], ["Si", 0.0785, 0.0058, 0.8272], ["O", 0.6283, 0.1252, 0.5399], ["Be", 0.3334, 0.8614, 0.9348], ["Be", 0.8538, 0.8751, 0.8043], ["O", 0.8641, 0.8589, 0.4401], ["Si", 0.0762, 0.0471, 0.6685], ["O", 0.7922, 0.2913, 0.5581], ["O", 0.6336, 0.4654, 0.749], ["Be", 0.9675, 0.139, 0.9226], ["O", 0.5691, 0.0519, 0.7363], ["O", 0.9919, 0.9926, 0.9231], ["O", 0.2287, 0.962, 0.9468], ["Si", 0.2504, 0.2157, 0.8288], ["Be", 0.7322, 0.6928, 0.5456], ["O", 0.8825, 0.3826, 0.4416], ["Si", 0.8442, 0.4164, 0.665], ["O", 0.6118, 0.6594, 0.6594], ["O", 0.0312, 0.5862, 0.736], ["Si", 0.8186, 0.7784, 0.7173], ["O", 0.7159, 0.2383, 0.7516], ["O", 0.503, 0.3039, 0.9496], ["Be", 0.063, 0.8106, 0.6328], ["O", 0.3063, 0.3023, 0.6979], ["Be", 0.4461, 0.4099, 0.4997], ["O", 0.1714, 0.147, 0.6528], ["O", 0.469, 0.4858, 0.686], ["O", 0.4185, 0.8713, 0.7574], ["Be", 0.7091, 0.5651, 0.7742], ["Be", 0.8438, 0.229, 0.5962], ["O", 0.2283, 0.7261, 0.4709], ["O", 0.8812, 0.3821, 0.9855], ["Be", 0.0392, 0.9176, 0.7446], ["O", 0.135, 0.9651, 0.7803], ["O", 0.3823, 0.3618, 0.4509], ["Si", 0.1959, 0.6161, 0.9124], ["O", 0.412, 0.7787, 0.6825], ["O", 0.2882, 0.7379, 0.91], ["O", 0.0491, 0.5472, 0.4674], ["O", 0.3831, 0.8725, 0.439], ["Be", 0.3063, 0.219, 0.7369], ["O", 0.8565, 0.4192, 0.7169], ["O", 0.2348, 0.719, 0.7352], ["O", 0.2546, 0.3433, 0.8556], ["O", 0.3814, 0.8583, 0.9836], ["Be", 0.2412, 0.2647, 0.655], ["O", 0.3885, 0.0707, 0.526], ["Be", 0.2134, 0.0018, 0.7412], ["Be", 0.1427, 0.4323, 0.8587], ["Be", 0.6644, 0.148, 0.719], ["O", 0.5446, 0.506, 0.6021], ["Si", 0.5271, 0.0333, 0.5208], ["Be", 0.9448, 0.6612, 0.644], ["O", 0.8463, 0.5295, 0.7942], ["O", 0.5034, 0.5259, 0.4728], ["O", 0.1026, 0.1608, 0.8302], ["O", 0.8627, 0.7837, 0.9073], ["O", 0.4577, 0.6352, 0.7536], ["O", 0.6255, 0.1222, 0.9846], ["Be", 0.588, 0.3649, 0.9182], ["Be", 0.7336, 0.372, 0.7374], ["O", 0.5309, 0.6751, 0.9655], ["O", 0.283, 0.254, 0.7819], ["O", 0.7183, 0.3317, 0.9026], ["O", 0.0909, 0.7311, 0.5262], ["Be", 0.921, 0.6507, 0.8983], ["O", 0.8363, 0.5501, 0.8729], ["Be", 0.447, 0.8641, 0.8047], ["O", 0.6796, 0.9406, 0.8755], ["O", 0.9849, 0.7357, 0.6011], ["Be", 0.6154, 0.628, 0.9302], ["O", 0.3318, 0.1209, 0.8547], ["O", 0.2525, 0.3744, 0.6221], ["O", 0.9636, 0.8209, 0.9783], ["Be", 0.4391, 0.0088, 0.7393], ["O", 0.8133, 0.764, 0.831], ["O", 0.7117, 0.1039, 0.6761], ["Be", 0.7831, 0.2458, 0.8713], ["Be", 0.8904, 0.4442, 0.8321], ["O", 0.7052, 0.8781, 0.7134], ["Be", 0.7152, 0.7499, 0.6407], ["Be", 0.7518, 0.7991, 0.8749], ["Be", 0.1138, 0.6526, 0.4858], ["O", 0.8673, 0.2853, 0.6425], ["O", 0.3793, 0.4334, 0.5442], ["Si", 0.1372, 0.6371, 0.7075], ["O", 0.2487, 0.5804, 0.5963], ["O", 0.3238, 0.0778, 0.7315], ["Si", 0.6883, 0.2555, 0.525], ["O", 0.9794, 0.04, 0.4746], ["O", 0.5751, 0.3561, 0.5264], ["Be", 0.9005, 0.5434, 0.7466], ["O", 0.1808, 0.9577, 0.5097], ["O", 0.7778, 0.652, 0.738], ["Be", 0.4798, 0.6288, 0.8061], ["O", 0.1267, 0.9539, 0.7065], ["O", 0.4434, 0.5063, 0.8303], ["O", 0.0528, 0.6395, 0.912], ["Be", 0.332, 0.4351, 0.689], ["O", 0.1207, 0.6452, 0.9963], ["Be", 0.508, 0.7683, 0.6485], ["Be", 0.3769, 0.7751, 0.8737], ["Be", 0.2131, 0.8178, 0.5146], ["Be", 0.7876, 0.6262, 0.8307], ["Be", 0.747, 0.4754, 0.9053], ["Be", 0.5686, 0.6456, 0.5811], ["Be", 0.2119, 0.5069, 0.635], ["Be", 0.6594, 0.9529, 0.7501], ["O", 0.42, 0.7491, 0.8291], ["Si", 0.5801, 0.5152, 0.6519], ["O", 0.2321, 0.1791, 0.4735], ["O", 0.6924, 0.4265, 0.661], ["O", 0.5493, 0.9109, 0.5533], ["O", 0.0549, 0.9494, 0.6284], ["Be", 0.2902, 0.4475, 0.5802], ["O", 0.6322, 0.7368, 0.8969], ["Be", 0.2662, 0.0696, 0.502]]}, "definitions": "The barrier for holes is the channel's valence edge less the insulator's, and that for electrons is the insulator's conduction edge less the channel's. By our own rule, the glass's valence edge passes over one filled level for every 20 anions, which in oxides usually puts it 0.2 to 0.7 eV under the highest, and with nitrogen can put it further. Its conduction edge passes over up to as many empty levels that are spread over fewer than ten atoms.", "run_times": ["r²SCAN and HSE06 on the channel's crystal in our DFT code (8 atoms): 26 s on 16 vCPUs (Intel Xeon).", "melt, quench and vibrations of the glass with PET-MAD, 6 runs (143 atoms): 2,353 to 3,556 s each on 4 vCPUs (AMD EPYC).", "r²SCAN relaxation of the glass in our DFT code, 6 runs (143 atoms): 131 to 321 s each on 16 vCPUs (AMD EPYC, Intel Xeon).", "levels of the glass in our DFT code, once with HSE06 and twice with dielectric-dependent PBE0, 6 runs (143 atoms): 154 to 404 s each on 16 vCPUs (AMD EPYC, Intel Xeon).", "melt and quench of the insulator on the channel with PET-MAD, 10 runs (258 atoms): 730 to 1,785 s each on 16 vCPUs (AMD EPYC, Intel Xeon).", "r²SCAN relaxation of the stack in our DFT code, 10 runs (258 atoms): 112 to 504 s each on 16 vCPUs (AMD EPYC, Intel Xeon)."]}